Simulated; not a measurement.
{"series": "Knocking Mo, kicked with any ligands of its own, off a monolayer of MoS₂, along the normal, after a modification (16 in the cell, or 11.5 per nm²)", "what_changes": "the modifier, and with it the site", "about": "These values are gathered from the members' own records, and the series may have further members that aren't given here. A pair of members is compared in the methods that have both. The methods disagree on it if two put it in opposite orders, each by more than any stated margin, and it's otherwise too close to tell if one is within that margin. Signs are counted likewise. A percentage is null where the mean size is within the margin. Agreement between methods doesn't show that they're right.", "quantities": [{"quantity": "the least kick that takes it off, in eV", "methods_and_checks": ["Molecular dynamics in r²SCAN in VASP, on few k-points, with each threshold found to within 3%. Where surfaces are compared, each has one site, chosen for its few bonds to the host, and beside a foreign atom if any is. It needn't be the easiest site. A group's atoms all get the same velocity, and the threshold for a recoil of just one of them could be quite different. A sample was searched again in other functionals. Three thresholds in r²SCAN were checked against electron-beam damage. A threshold's largest part is the energy to free an atom, which was checked by 24 elements' cohesive energies, without zero-point or spin–orbit terms. In r²SCAN those are a mean of 0.36 eV (6%) off, and the differences between elements 0.51 eV (25%), of which 94% have the right sign. The three thresholds meet the marks that were set beforehand, and those differences miss theirs, of 20%. Neither check has a surface of this sort, so it's unchecked."], "members": [{"member": "S replaced by 2 O: MoO from atom 16, with 5 bonds to O", "note": "MoO₂ leaves. Its own record lists doubts.", "r²SCAN": 22.9}, {"member": "added O: MoO₂ from atom 22, with 3 bonds to O", "note": "MoO₉S₃ leaves. Its own record lists doubts.", "r²SCAN": 4.63}]}, {"quantity": "the frozen removal energy, in eV", "methods_and_checks": ["In VASP, on few k-points. The energy to take the kicked atoms far away with every atom frozen, theirs and the slab's, as single points on the r²SCAN structure. The slab and the free atoms are each neutral, and each the lowest that a few starting spins led to. The other methods start from r²SCAN's electronic states, and only rVV10 has long-range dispersion. Nothing relaxes, so it's more than a desorption energy. It can't be measured."], "members": [{"member": "S replaced by 2 O: MoO from atom 16, with 5 bonds to O", "note": "Its own record lists doubts.", "r²SCAN": 15.71, "r²SCAN+rVV10": 16.05, "PBEsol": 16.18, "RPBE": 14.0, "HSE06": 15.25}, {"member": "added O: MoO₂ from atom 22, with 3 bonds to O", "note": "Its own record lists doubts.", "r²SCAN": 8.96, "r²SCAN+rVV10": 9.29, "PBEsol": 8.83, "RPBE": 7.35, "HSE06": 9.13}], "agreement": {"margin": 0.1, "all methods": {"on_each_member's_sign": {"agree": 2, "disagree": 0}, "on_each_pair's_order": {"agree": 1, "disagree": 0}}, "r²SCAN+rVV10 against r²SCAN": {"on_each_member's_sign": {"agree": 2, "disagree": 0}, "on_each_pair's_order": {"agree": 1, "disagree": 0}, "mean_difference": 0.335, "mean_absolute_difference_as_percent_of_the_mean_size": 2.7, "mean_absolute_difference_in_changes_between_members_as_percent_of_their_mean_size": 0.1}, "PBEsol against r²SCAN": {"on_each_member's_sign": {"agree": 2, "disagree": 0}, "on_each_pair's_order": {"agree": 1, "disagree": 0}, "mean_difference": 0.17, "mean_absolute_difference_as_percent_of_the_mean_size": 2.4, "mean_absolute_difference_in_changes_between_members_as_percent_of_their_mean_size": 8.9}, "RPBE against r²SCAN": {"on_each_member's_sign": {"agree": 2, "disagree": 0}, "on_each_pair's_order": {"agree": 1, "disagree": 0}, "mean_difference": -1.66, "mean_absolute_difference_as_percent_of_the_mean_size": 13.5, "mean_absolute_difference_in_changes_between_members_as_percent_of_their_mean_size": 1.5}, "HSE06 against r²SCAN": {"on_each_member's_sign": {"agree": 2, "disagree": 0}, "on_each_pair's_order": {"agree": 1, "disagree": 0}, "mean_difference": -0.145, "mean_absolute_difference_as_percent_of_the_mean_size": 2.6, "mean_absolute_difference_in_changes_between_members_as_percent_of_their_mean_size": 9.3}}}]}